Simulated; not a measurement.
{"material": "amorphous Si₀.₇Sn₀.₃O₂ on GaN", "family": "amorphous insulators on GaN and silicon carbide", "design": {"channel": "GaN", "host": "Si", "guest": "Sn", "share": 0.3, "nitrogen": 0}, "what": "one periodic stack of amorphous Si₀.₇Sn₀.₃O₂ and GaN(0001), with two interfaces", "formula": "Ga120Sn12H18N120O89Si28", "method": "Quenched from the melt with the learned potential PET-MAD, and partly relaxed in r²SCAN with the channel's inner planes held. The barriers use this stack's line-up, HSE06 edges for the channel, and dielectric-dependent PBE0 edges for the vibrating glass. The channel is two mirrored halves, whose backs are capped with hydrogen and face each other across a gap.", "check_against_measurements": {"summary": "Barriers for holes were compared with 18 photoemission values from three groups, mostly of simple oxides on GaN. A change of insulator within one group's values was 0.63 eV off, against 1.03 eV for predicting no change, but among the metal oxides alone it was hardly better than predicting no change. Barriers for electrons failed the same check (1.6 eV off, no better than no change), and oxynitrides, the interface's own dipole and the other properties are unchecked.", "properties": {"barrier for holes": {"bar": "missed, with an error in a change of 0.63 eV, where 0.5 was allowed and predicting no change gives 1.03", "least_change_taken_as_resolved": "0.65 eV"}}, "failed": {"barrier for electrons": "an error in a change of 1.63 eV, against a bar of 0.50 and 1.60 for predicting no change"}}, "known_limit": "Against 12 measured cases on GaN and SiC, ten of this method's conduction edges were within about 0.8 eV, as often high as low. MgO's was about 3 eV too low, and that of an oxide of Al and Ti 1.5 eV too high. So a change in the barrier for electrons between insulators was no better than predicting none.", "caveats": ["By our own rule, a cell is partly crystallised if its cations' strongest Bragg peak is over half a perfect crystal's. Glassy ones have 0.15 to 0.4 of it, and some lie between.", "The hybrid's gaps of these glasses can miss those of real films by about 2 eV either way. Silica's is 9.9 eV against a measured 8.9 (Afanas'ev and Stesmans, 2000), and MgO's barriers on GaN are 2.3 eV for holes and 0.1 for electrons, against a measured 1.2 and 2.8 (Supardan and colleagues, 2019)."], "against_photoemission": "This very pair wasn't compared. In the check's SiO₂ on GaN, the barrier for holes is within 0.1 eV of the median of 2 series of measurements (whose values span 1.2 eV). This design may miss by another amount.", "quench_ps": 13.8, "partly_crystallised": false, "strongest_bragg_peak_of_the_cations": 0.233, "barriers_ev": {"electrons": 1.265, "holes": 2.428}, "r2scan_gap_at_one_k_point_ev": 2.217, "largest_force_left_ev_angstrom": 0.116, "structure_from_learned_potential": {"lattice_angstrom": [[9.567, 5.524, 0.0], [-9.567, 5.524, 0.0], [0.0, 0.0, 49.71]], "sites_fractional": [["Ga", 0.0016, 0.506, 0.5643], ["Ga", 0.1727, 0.8285, 0.5637], ["Ga", 0.0049, 0.9959, 0.566], ["Ga", 0.1626, 0.3321, 0.5655], ["Ga", 0.3394, 0.6701, 0.5652], ["Ga", 0.3315, 0.1638, 0.5612], ["Ga", 0.5001, 0.4953, 0.567], ["Ga", 0.6697, 0.8307, 0.5644], ["Ga", 0.5003, 0.9975, 0.563], ["Ga", 0.6636, 0.3289, 0.564], ["Ga", 0.8333, 0.6639, 0.5653], ["Ga", 0.8389, 0.169, 0.5641], ["N", 0.1731, 0.6645, 0.5505], ["N", 0.3382, 0.0012, 0.5497], ["N", 0.1627, 0.1655, 0.5515], ["N", 0.3331, 0.4974, 0.5534], ["N", 0.5047, 0.8348, 0.5506], ["N", 0.4999, 0.3315, 0.5511], ["N", 0.664, 0.6622, 0.5518], ["N", 0.8398, 0.0013, 0.5531], ["N", 0.6703, 0.1648, 0.5515], ["N", 0.8278, 0.4963, 0.5516], ["N", 0.0037, 0.83, 0.5519], ["N", 0.9989, 0.3369, 0.5515], ["Ga", 0.1681, 0.6665, 0.512], ["Ga", 0.3341, 0.9998, 0.5113], ["Ga", 0.165, 0.1664, 0.5123], ["Ga", 0.3337, 0.4998, 0.5134], ["Ga", 0.5003, 0.8332, 0.512], ["Ga", 0.5006, 0.3342, 0.5121], ["Ga", 0.6658, 0.6654, 0.5128], ["Ga", 0.8344, 1.0, 0.5129], ["Ga", 0.6672, 0.1665, 0.5122], ["Ga", 0.8325, 0.4999, 0.5125], ["Ga", 0.0004, 0.8328, 0.5127], ["Ga", 0.0001, 0.3344, 0.5123], ["N", 0.0, 0.5, 0.4993], ["N", 0.1667, 0.8333, 0.4993], ["N", 0.0, 0.0, 0.4993], ["N", 0.1667, 0.3333, 0.4993], ["N", 0.3333, 0.6667, 0.4993], ["N", 0.3333, 0.1667, 0.4993], ["N", 0.5, 0.5, 0.4993], ["N", 0.6667, 0.8333, 0.4993], ["N", 0.5, 0.0, 0.4993], ["N", 0.6667, 0.3333, 0.4993], ["N", 0.8333, 0.6667, 0.4993], ["N", 0.8333, 0.1667, 0.4993], ["Ga", 0.0, 0.5, 0.4599], ["Ga", 0.1667, 0.8333, 0.4599], ["Ga", 0.0, 0.0, 0.4599], ["Ga", 0.1667, 0.3333, 0.4599], ["Ga", 0.3333, 0.6667, 0.4599], ["Ga", 0.3333, 0.1667, 0.4599], ["Ga", 0.5, 0.5, 0.4599], ["Ga", 0.6667, 0.8333, 0.4599], ["Ga", 0.5, 0.0, 0.4599], ["Ga", 0.6667, 0.3333, 0.4599], ["Ga", 0.8333, 0.6667, 0.4599], ["Ga", 0.8333, 0.1667, 0.4599], ["N", 0.1667, 0.6667, 0.4471], ["N", 0.3333, 1.0, 0.4471], ["N", 0.1667, 0.1667, 0.4471], ["N", 0.3333, 0.5, 0.4471], ["N", 0.5, 0.8333, 0.4471], ["N", 0.5, 0.3333, 0.4471], ["N", 0.6667, 0.6667, 0.4471], ["N", 0.8333, 1.0, 0.4471], ["N", 0.6667, 0.1667, 0.4471], ["N", 0.8333, 0.5, 0.4471], ["N", 0.0, 0.8333, 0.4471], ["N", 1.0, 0.3333, 0.4471], ["Ga", 0.1667, 0.6667, 0.4077], ["Ga", 0.3333, 1.0, 0.4077], ["Ga", 0.1667, 0.1667, 0.4077], ["Ga", 0.3333, 0.5, 0.4077], ["Ga", 0.5, 0.8333, 0.4077], ["Ga", 0.5, 0.3333, 0.4077], ["Ga", 0.6667, 0.6667, 0.4077], ["Ga", 0.8333, 1.0, 0.4077], ["Ga", 0.6667, 0.1667, 0.4077], ["Ga", 0.8333, 0.5, 0.4077], ["Ga", 0.0, 0.8333, 0.4077], ["Ga", 1.0, 0.3333, 0.4077], ["N", 0.0, 0.5, 0.3948], ["N", 0.1667, 0.8333, 0.3948], ["N", 0.0, 0.0, 0.3948], ["N", 0.1667, 0.3333, 0.3948], ["N", 0.3333, 0.6667, 0.3948], ["N", 0.3333, 0.1667, 0.3948], ["N", 0.5, 0.5, 0.3948], ["N", 0.6667, 0.8333, 0.3948], ["N", 0.5, 0.0, 0.3948], ["N", 0.6667, 0.3333, 0.3948], ["N", 0.8333, 0.6667, 0.3948], ["N", 0.8333, 0.1667, 0.3948], ["Ga", 0.0, 0.5, 0.3554], ["Ga", 0.1667, 0.8333, 0.3554], ["Ga", 0.0, 0.0, 0.3554], ["Ga", 0.1667, 0.3333, 0.3554], ["Ga", 0.3333, 0.6667, 0.3554], ["Ga", 0.3333, 0.1667, 0.3554], ["Ga", 0.5, 0.5, 0.3554], ["Ga", 0.6667, 0.8333, 0.3554], ["Ga", 0.5, 0.0, 0.3554], ["Ga", 0.6667, 0.3333, 0.3554], ["Ga", 0.8333, 0.6667, 0.3554], ["Ga", 0.8333, 0.1667, 0.3554], ["N", 0.1667, 0.6667, 0.3426], ["N", 0.3333, 1.0, 0.3426], ["N", 0.1667, 0.1667, 0.3426], ["N", 0.3333, 0.5, 0.3426], ["N", 0.5, 0.8333, 0.3426], ["N", 0.5, 0.3333, 0.3426], ["N", 0.6667, 0.6667, 0.3426], ["N", 0.8333, 1.0, 0.3426], ["N", 0.6667, 0.1667, 0.3426], ["N", 0.8333, 0.5, 0.3426], ["N", 0.0, 0.8333, 0.3426], ["N", 1.0, 0.3333, 0.3426], ["H", 0.3333, 1.0, 0.322], ["H", 0.1667, 0.1667, 0.322], ["H", 0.3333, 0.5, 0.322], ["H", 0.5, 0.8333, 0.322], ["H", 0.6667, 0.6667, 0.322], ["H", 0.6667, 0.1667, 0.322], ["H", 0.8333, 0.5, 0.322], ["H", 0.0, 0.8333, 0.322], ["H", 1.0, 0.3333, 0.322], ["Ga", 0.9971, 0.4949, 0.9977], ["Ga", 0.1605, 0.83, 0.0004], ["Ga", 0.007, 0.0039, 0.0025], ["Ga", 0.179, 0.3373, 0.0027], ["Ga", 0.3298, 0.6663, 0.0003], ["Ga", 0.3373, 0.1688, 0.9991], ["Ga", 0.502, 0.5008, 0.998], ["Ga", 0.6646, 0.8335, 0.9985], ["Ga", 0.5001, 0.9992, 0.9986], ["Ga", 0.6655, 0.3336, 0.9985], ["Ga", 0.8354, 0.6691, 0.0056], ["Ga", 0.8409, 0.1716, 0.0029], ["N", 0.1591, 0.6623, 0.0124], ["N", 0.33, 0.9954, 0.0126], ["N", 0.1713, 0.1654, 0.0148], ["N", 0.3409, 0.5069, 0.0137], ["N", 0.4987, 0.8336, 0.0125], ["N", 0.5013, 0.3363, 0.0129], ["N", 0.6688, 0.6702, 0.0131], ["N", 0.836, 0.0013, 0.0117], ["N", 0.672, 0.1681, 0.0127], ["N", 0.8335, 0.5, 0.012], ["N", 0.9981, 0.8366, 0.0153], ["N", 0.0077, 0.3358, 0.0132], ["Ga", 0.1655, 0.6658, 0.0518], ["Ga", 0.3331, 0.9997, 0.0516], ["Ga", 0.1684, 0.1666, 0.0531], ["Ga", 0.3356, 0.5018, 0.0524], ["Ga", 0.4995, 0.8338, 0.0516], ["Ga", 0.4998, 0.3339, 0.0516], ["Ga", 0.6651, 0.6667, 0.0524], ["Ga", 0.833, 0.9993, 0.0522], ["Ga", 0.6662, 0.1666, 0.052], ["Ga", 0.8331, 0.4981, 0.0521], ["Ga", 0.0009, 0.8345, 0.0539], ["Ga", 0.0016, 0.3345, 0.0526], ["N", 0.0, 0.5, 0.0651], ["N", 0.1667, 0.8333, 0.0651], ["N", 0.0, 0.0, 0.0651], ["N", 0.1667, 0.3333, 0.0651], ["N", 0.3333, 0.6667, 0.0651], ["N", 0.3333, 0.1667, 0.0651], ["N", 0.5, 0.5, 0.0651], ["N", 0.6667, 0.8333, 0.0651], ["N", 0.5, 0.0, 0.0651], ["N", 0.6667, 0.3333, 0.0651], ["N", 0.8333, 0.6667, 0.0651], ["N", 0.8333, 0.1667, 0.0651], ["Ga", 0.0, 0.5, 0.1045], ["Ga", 0.1667, 0.8333, 0.1045], ["Ga", 0.0, 0.0, 0.1045], ["Ga", 0.1667, 0.3333, 0.1045], ["Ga", 0.3333, 0.6667, 0.1045], ["Ga", 0.3333, 0.1667, 0.1045], ["Ga", 0.5, 0.5, 0.1045], ["Ga", 0.6667, 0.8333, 0.1045], ["Ga", 0.5, 0.0, 0.1045], ["Ga", 0.6667, 0.3333, 0.1045], ["Ga", 0.8333, 0.6667, 0.1045], ["Ga", 0.8333, 0.1667, 0.1045], ["N", 0.1667, 0.6667, 0.1174], ["N", 0.3333, 1.0, 0.1174], ["N", 0.1667, 0.1667, 0.1174], ["N", 0.3333, 0.5, 0.1174], ["N", 0.5, 0.8333, 0.1174], ["N", 0.5, 0.3333, 0.1174], ["N", 0.6667, 0.6667, 0.1174], ["N", 0.8333, 1.0, 0.1174], ["N", 0.6667, 0.1667, 0.1174], ["N", 0.8333, 0.5, 0.1174], ["N", 0.0, 0.8333, 0.1174], ["N", 1.0, 0.3333, 0.1174], ["Ga", 0.1667, 0.6667, 0.1567], ["Ga", 0.3333, 1.0, 0.1567], ["Ga", 0.1667, 0.1667, 0.1567], ["Ga", 0.3333, 0.5, 0.1567], ["Ga", 0.5, 0.8333, 0.1567], ["Ga", 0.5, 0.3333, 0.1567], ["Ga", 0.6667, 0.6667, 0.1567], ["Ga", 0.8333, 1.0, 0.1567], ["Ga", 0.6667, 0.1667, 0.1567], ["Ga", 0.8333, 0.5, 0.1567], ["Ga", 0.0, 0.8333, 0.1567], ["Ga", 1.0, 0.3333, 0.1567], ["N", 0.0, 0.5, 0.1696], ["N", 0.1667, 0.8333, 0.1696], ["N", 0.0, 0.0, 0.1696], ["N", 0.1667, 0.3333, 0.1696], ["N", 0.3333, 0.6667, 0.1696], ["N", 0.3333, 0.1667, 0.1696], ["N", 0.5, 0.5, 0.1696], ["N", 0.6667, 0.8333, 0.1696], ["N", 0.5, 0.0, 0.1696], ["N", 0.6667, 0.3333, 0.1696], ["N", 0.8333, 0.6667, 0.1696], ["N", 0.8333, 0.1667, 0.1696], ["Ga", 0.0, 0.5, 0.209], ["Ga", 0.1667, 0.8333, 0.209], ["Ga", 0.0, 0.0, 0.209], ["Ga", 0.1667, 0.3333, 0.209], ["Ga", 0.3333, 0.6667, 0.209], ["Ga", 0.3333, 0.1667, 0.209], ["Ga", 0.5, 0.5, 0.209], ["Ga", 0.6667, 0.8333, 0.209], ["Ga", 0.5, 0.0, 0.209], ["Ga", 0.6667, 0.3333, 0.209], ["Ga", 0.8333, 0.6667, 0.209], ["Ga", 0.8333, 0.1667, 0.209], ["N", 0.1667, 0.6667, 0.2219], ["N", 0.3333, 1.0, 0.2219], ["N", 0.1667, 0.1667, 0.2219], ["N", 0.3333, 0.5, 0.2219], ["N", 0.5, 0.8333, 0.2219], ["N", 0.5, 0.3333, 0.2219], ["N", 0.6667, 0.6667, 0.2219], ["N", 0.8333, 1.0, 0.2219], ["N", 0.6667, 0.1667, 0.2219], ["N", 0.8333, 0.5, 0.2219], ["N", 0.0, 0.8333, 0.2219], ["N", 1.0, 0.3333, 0.2219], ["H", 0.3333, 1.0, 0.2424], ["H", 0.1667, 0.1667, 0.2424], ["H", 0.3333, 0.5, 0.2424], ["H", 0.5, 0.8333, 0.2424], ["H", 0.6667, 0.6667, 0.2424], ["H", 0.6667, 0.1667, 0.2424], ["H", 0.8333, 0.5, 0.2424], ["H", 0.0, 0.8333, 0.2424], ["H", 1.0, 0.3333, 0.2424], ["O", 0.0133, 0.415, 0.6395], ["O", 0.6767, 0.7302, 0.9078], ["O", 0.2128, 0.7245, 0.653], ["O", 0.3691, 0.3067, 0.888], ["Si", 0.9703, 0.3399, 0.9416], ["O", 0.8366, 0.2001, 0.605], ["O", 0.5107, 0.1684, 0.9194], ["O", 0.1944, 0.464, 0.7853], ["O", 0.9531, 0.2336, 0.7809], ["O", 0.209, 0.2593, 0.7586], ["O", 0.8702, 0.2615, 0.9161], ["Sn", 0.0003, 0.192, 0.7459], ["Si", 0.5374, 0.9349, 0.7168], ["O", 0.0623, 0.7881, 0.9681], ["Si", 0.716, 0.4671, 0.6702], ["O", 0.0408, 0.7999, 0.6331], ["Si", 0.0147, 0.2354, 0.8484], ["Sn", 0.4432, 0.2975, 0.624], ["O", 0.4018, 0.0943, 0.6401], ["Si", 0.1154, 0.195, 0.9515], ["O", 0.3591, 0.0676, 0.6954], ["Si", 0.9091, 0.8167, 0.62], ["O", 0.8715, 0.1732, 0.8656], ["O", 0.0304, 0.3585, 0.8283], ["Si", 0.2236, 0.842, 0.9051], ["O", 0.7868, 0.322, 0.7477], ["O", 0.29, 0.1779, 0.8309], ["O", 0.5217, 0.843, 0.645], ["O", 0.1493, 0.2, 0.9206], ["O", 0.0414, 0.5651, 0.6939], ["O", 0.6971, 0.5759, 0.6886], ["O", 0.9227, 0.8366, 0.9294], ["O", 0.0143, 0.9666, 0.6039], ["O", 0.8954, 0.8397, 0.8765], ["O", 0.1944, 0.7013, 0.92], ["O", 0.3606, 0.1562, 0.9633], ["O", 0.6689, 0.847, 0.601], ["Si", 0.0653, 0.8953, 0.9459], ["Sn", 0.5567, 0.677, 0.9394], ["O", 0.389, 0.6263, 0.9184], ["O", 0.2367, 0.0426, 0.742], ["Sn", 0.3539, 0.4323, 0.7042], ["O", 0.7185, 0.5007, 0.7676], ["O", 0.1357, 0.0454, 0.7897], ["Si", 0.8331, 0.8554, 0.905], ["O", 0.4092, 0.2116, 0.7782], ["O", 0.8529, 0.0118, 0.9069], ["O", 0.8269, 0.9014, 0.6968], ["Si", 0.5171, 0.0819, 0.894], ["Sn", 0.5478, 0.3905, 0.7939], ["O", 0.3885, 0.7128, 0.6007], ["O", 0.6643, 0.841, 0.9625], ["O", 0.5396, 0.5274, 0.9626], ["O", 0.9769, 0.2814, 0.7147], ["O", 0.9308, 0.4183, 0.9642], ["Si", 0.1333, 0.0653, 0.822], ["Si", 0.0561, 0.9, 0.868], ["Si", 0.1374, 0.1853, 0.6642], ["Si", 0.2014, 0.2164, 0.8899], ["Si", 0.78, 0.888, 0.7282], ["Si", 0.6734, 0.1651, 0.6146], ["O", 0.6297, 0.2731, 0.6008], ["O", 0.1477, 0.0582, 0.8797], ["O", 0.1774, 0.814, 0.7183], ["Si", 0.0301, 0.697, 0.7064], ["O", 0.6815, 0.3155, 0.7991], ["O", 0.2334, 0.3179, 0.969], ["O", 0.1137, 0.8039, 0.8806], ["Si", 0.5304, 0.8397, 0.6128], ["O", 0.0093, 0.1891, 0.6482], ["O", 0.9732, 0.2062, 0.9577], ["O", 0.6133, 0.0594, 0.6954], ["O", 0.4439, 0.4842, 0.7801], ["Si", 0.299, 0.4401, 0.7659], ["Si", 0.9234, 0.8783, 0.6755], ["Si", 0.7926, 0.3989, 0.7757], ["O", 0.9714, 0.7722, 0.6873], ["O", 0.4398, 0.7833, 0.7029], ["Si", 0.8128, 0.1263, 0.896], ["O", 0.2974, 0.6497, 0.9646], ["Sn", 0.0305, 0.6005, 0.635], ["O", 0.8376, 0.5344, 0.6488], ["O", 0.137, 0.2907, 0.8712], ["O", 0.6788, 0.1725, 0.6461], ["O", 0.7251, 0.3519, 0.6911], ["Sn", 0.6947, 0.5575, 0.7288], ["O", 0.665, 0.936, 0.7333], ["O", 0.1253, 0.4459, 0.9306], ["O", 0.5056, 0.0247, 0.9628], ["O", 0.0684, 0.0322, 0.9635], ["O", 0.901, 0.5978, 0.728], ["O", 0.9529, 0.4697, 0.7878], ["O", 0.2943, 0.4975, 0.7363], ["O", 0.9977, 0.5764, 0.5966], ["Sn", 0.2183, 0.9771, 0.6218], ["O", 0.0736, 0.0179, 0.6692], ["Sn", 0.4493, 0.278, 0.8553], ["O", 0.1859, 0.2551, 0.6942], ["Si", 0.2541, 0.1359, 0.7676], ["O", 0.0762, 0.913, 0.8358], ["O", 0.5309, 0.1671, 0.8666], ["Si", 0.503, 0.1638, 0.952], ["O", 0.2708, 0.2448, 0.6452], ["O", 0.3083, 0.1522, 0.5979], ["O", 0.379, 0.9289, 0.8936], ["O", 0.6391, 0.3034, 0.9631], ["O", 0.1089, 0.3073, 0.6007], ["Si", 0.0328, 0.3839, 0.7961], ["Si", 0.3051, 0.9747, 0.7225], ["O", 0.1963, 0.9396, 0.9264], ["Sn", 0.3666, 0.7073, 0.6674], ["O", 0.6461, 0.0532, 0.8954], ["Si", 0.9999, 0.2835, 0.624], ["O", 0.8371, 0.8312, 0.6473], ["O", 0.9222, 0.9937, 0.7447], ["O", 0.559, 0.0054, 0.6016], ["O", 0.2479, 0.8603, 0.597], ["O", 0.367, 0.5322, 0.6712], ["O", 0.5609, 0.3471, 0.6581], ["O", 0.4988, 0.4648, 0.6031], ["O", 0.4936, 0.4097, 0.7248], ["O", 0.0249, 0.1187, 0.8302], ["Si", 0.252, 0.6068, 0.9337], ["O", 0.4337, 0.9639, 0.7361], ["Sn", 0.5337, 0.1481, 0.6731], ["Sn", 0.8918, 0.399, 0.7139], ["O", 0.5548, 0.4375, 0.8323], ["O", 0.8126, 0.6925, 0.6007], ["O", 0.7173, 0.734, 0.7402]]}, "structure_after_r2scan": {"lattice_angstrom": [[9.567, 5.524, 0.0], [-9.567, 5.524, 0.0], [0.0, 0.0, 49.71]], "sites_fractional": [["Ga", 0.0019, 0.5093, 0.5648], ["Ga", 0.1713, 0.8316, 0.5649], ["Ga", 0.0018, 0.9962, 0.5659], ["Ga", 0.1626, 0.3339, 0.5655], ["Ga", 0.339, 0.6712, 0.565], ["Ga", 0.3295, 0.1642, 0.5607], ["Ga", 0.5009, 0.4968, 0.5666], ["Ga", 0.669, 0.8315, 0.5643], ["Ga", 0.5014, 0.9994, 0.5622], ["Ga", 0.6651, 0.331, 0.5626], ["Ga", 0.8343, 0.6663, 0.566], ["Ga", 0.8389, 0.171, 0.5635], ["N", 0.1732, 0.6682, 0.5511], ["N", 0.3378, 0.0016, 0.55], ["N", 0.1605, 0.1663, 0.5515], ["N", 0.3337, 0.499, 0.5534], ["N", 0.5048, 0.8359, 0.5504], ["N", 0.4998, 0.332, 0.5508], ["N", 0.6649, 0.6638, 0.5519], ["N", 0.8379, 0.0025, 0.5528], ["N", 0.6706, 0.1666, 0.5511], ["N", 0.8287, 0.499, 0.5515], ["N", 0.003, 0.8317, 0.552], ["N", 0.9992, 0.3396, 0.5516], ["Ga", 0.1681, 0.6672, 0.5124], ["Ga", 0.3336, 0.9994, 0.5114], ["Ga", 0.1643, 0.1665, 0.5123], ["Ga", 0.3337, 0.5, 0.5134], ["Ga", 0.5003, 0.8331, 0.5118], ["Ga", 0.5004, 0.3343, 0.5119], ["Ga", 0.6662, 0.6656, 0.5128], ["Ga", 0.8342, 0.0, 0.5127], ["Ga", 0.6673, 0.1666, 0.5117], ["Ga", 0.8331, 0.5008, 0.5124], ["Ga", 0.0004, 0.8329, 0.5128], ["Ga", 0.0003, 0.3351, 0.5124], ["N", 0.0, 0.5, 0.4993], ["N", 0.1667, 0.8333, 0.4993], ["N", 0.0, 0.0, 0.4993], ["N", 0.1667, 0.3333, 0.4993], ["N", 0.3333, 0.6667, 0.4993], ["N", 0.3333, 0.1667, 0.4993], ["N", 0.5, 0.5, 0.4993], ["N", 0.6667, 0.8333, 0.4993], ["N", 0.5, 0.0, 0.4993], ["N", 0.6667, 0.3333, 0.4993], ["N", 0.8333, 0.6667, 0.4993], ["N", 0.8333, 0.1667, 0.4993], ["Ga", 0.0, 0.5, 0.4599], ["Ga", 0.1667, 0.8333, 0.4599], ["Ga", 0.0, 0.0, 0.4599], ["Ga", 0.1667, 0.3333, 0.4599], ["Ga", 0.3333, 0.6667, 0.4599], ["Ga", 0.3333, 0.1667, 0.4599], ["Ga", 0.5, 0.5, 0.4599], ["Ga", 0.6667, 0.8333, 0.4599], ["Ga", 0.5, 0.0, 0.4599], ["Ga", 0.6667, 0.3333, 0.4599], ["Ga", 0.8333, 0.6667, 0.4599], ["Ga", 0.8333, 0.1667, 0.4599], ["N", 0.1667, 0.6667, 0.4471], ["N", 0.3333, 1.0, 0.4471], ["N", 0.1667, 0.1667, 0.4471], ["N", 0.3333, 0.5, 0.4471], ["N", 0.5, 0.8333, 0.4471], ["N", 0.5, 0.3333, 0.4471], ["N", 0.6667, 0.6667, 0.4471], ["N", 0.8333, 1.0, 0.4471], ["N", 0.6667, 0.1667, 0.4471], ["N", 0.8333, 0.5, 0.4471], ["N", 0.0, 0.8333, 0.4471], ["N", 1.0, 0.3333, 0.4471], ["Ga", 0.1667, 0.6667, 0.4077], ["Ga", 0.3333, 1.0, 0.4077], ["Ga", 0.1667, 0.1667, 0.4077], ["Ga", 0.3333, 0.5, 0.4077], ["Ga", 0.5, 0.8333, 0.4077], ["Ga", 0.5, 0.3333, 0.4077], ["Ga", 0.6667, 0.6667, 0.4077], ["Ga", 0.8333, 1.0, 0.4077], ["Ga", 0.6667, 0.1667, 0.4077], ["Ga", 0.8333, 0.5, 0.4077], ["Ga", 0.0, 0.8333, 0.4077], ["Ga", 1.0, 0.3333, 0.4077], ["N", 0.0, 0.5, 0.3948], ["N", 0.1667, 0.8333, 0.3948], ["N", 0.0, 0.0, 0.3948], ["N", 0.1667, 0.3333, 0.3948], ["N", 0.3333, 0.6667, 0.3948], ["N", 0.3333, 0.1667, 0.3948], ["N", 0.5, 0.5, 0.3948], ["N", 0.6667, 0.8333, 0.3948], ["N", 0.5, 0.0, 0.3948], ["N", 0.6667, 0.3333, 0.3948], ["N", 0.8333, 0.6667, 0.3948], ["N", 0.8333, 0.1667, 0.3948], ["Ga", 0.0, 0.5, 0.3554], ["Ga", 0.1667, 0.8333, 0.3554], ["Ga", 0.0, 0.0, 0.3554], ["Ga", 0.1667, 0.3333, 0.3554], ["Ga", 0.3333, 0.6667, 0.3554], ["Ga", 0.3333, 0.1667, 0.3554], ["Ga", 0.5, 0.5, 0.3554], ["Ga", 0.6667, 0.8333, 0.3554], ["Ga", 0.5, 0.0, 0.3554], ["Ga", 0.6667, 0.3333, 0.3554], ["Ga", 0.8333, 0.6667, 0.3554], ["Ga", 0.8333, 0.1667, 0.3554], ["N", 0.1667, 0.6667, 0.3426], ["N", 0.3333, 1.0, 0.3426], ["N", 0.1667, 0.1667, 0.3426], ["N", 0.3333, 0.5, 0.3426], ["N", 0.5, 0.8333, 0.3426], ["N", 0.5, 0.3333, 0.3426], ["N", 0.6667, 0.6667, 0.3426], ["N", 0.8333, 1.0, 0.3426], ["N", 0.6667, 0.1667, 0.3426], ["N", 0.8333, 0.5, 0.3426], ["N", 0.0, 0.8333, 0.3426], ["N", 1.0, 0.3333, 0.3426], ["H", 0.3333, 1.0, 0.322], ["H", 0.1667, 0.1667, 0.322], ["H", 0.3333, 0.5, 0.322], ["H", 0.5, 0.8333, 0.322], ["H", 0.6667, 0.6667, 0.322], ["H", 0.6667, 0.1667, 0.322], ["H", 0.8333, 0.5, 0.322], ["H", 0.0, 0.8333, 0.322], ["H", 1.0, 0.3333, 0.322], ["Ga", 0.9958, 0.4943, 0.9979], ["Ga", 0.1589, 0.8303, 0.0001], ["Ga", 0.0063, 0.0044, 0.0024], ["Ga", 0.1782, 0.3377, 0.0023], ["Ga", 0.3276, 0.6663, 0.9997], ["Ga", 0.3363, 0.1683, 0.9991], ["Ga", 0.5018, 0.501, 0.998], ["Ga", 0.6628, 0.8326, 0.9983], ["Ga", 0.4985, 0.9989, 0.9983], ["Ga", 0.6641, 0.3324, 0.9981], ["Ga", 0.8354, 0.6695, 0.0052], ["Ga", 0.8403, 0.1717, 0.002], ["N", 0.1577, 0.6629, 0.0123], ["N", 0.3291, 0.9953, 0.0125], ["N", 0.1708, 0.1662, 0.0145], ["N", 0.3401, 0.5074, 0.0133], ["N", 0.497, 0.8332, 0.0121], ["N", 0.5007, 0.336, 0.0128], ["N", 0.6684, 0.67, 0.0129], ["N", 0.8348, 0.001, 0.0114], ["N", 0.671, 0.1673, 0.0123], ["N", 0.832, 0.4994, 0.0119], ["N", 0.9977, 0.8374, 0.0152], ["N", 0.0069, 0.3354, 0.0131], ["Ga", 0.1653, 0.666, 0.0517], ["Ga", 0.3329, 0.9995, 0.0516], ["Ga", 0.1684, 0.1668, 0.053], ["Ga", 0.3354, 0.5018, 0.0522], ["Ga", 0.499, 0.8336, 0.0515], ["Ga", 0.4998, 0.3339, 0.0516], ["Ga", 0.6652, 0.6667, 0.0523], ["Ga", 0.8328, 0.9994, 0.052], ["Ga", 0.6662, 0.1664, 0.0518], ["Ga", 0.8328, 0.4981, 0.052], ["Ga", 0.0008, 0.8345, 0.0538], ["Ga", 0.0015, 0.3343, 0.0525], ["N", 0.0, 0.5, 0.0651], ["N", 0.1667, 0.8333, 0.0651], ["N", 0.0, 0.0, 0.0651], ["N", 0.1667, 0.3333, 0.0651], ["N", 0.3333, 0.6667, 0.0651], ["N", 0.3333, 0.1667, 0.0651], ["N", 0.5, 0.5, 0.0651], ["N", 0.6667, 0.8333, 0.0651], ["N", 0.5, 0.0, 0.0651], ["N", 0.6667, 0.3333, 0.0651], ["N", 0.8333, 0.6667, 0.0651], ["N", 0.8333, 0.1667, 0.0651], ["Ga", 0.0, 0.5, 0.1045], ["Ga", 0.1667, 0.8333, 0.1045], ["Ga", 0.0, 0.0, 0.1045], ["Ga", 0.1667, 0.3333, 0.1045], ["Ga", 0.3333, 0.6667, 0.1045], ["Ga", 0.3333, 0.1667, 0.1045], ["Ga", 0.5, 0.5, 0.1045], ["Ga", 0.6667, 0.8333, 0.1045], ["Ga", 0.5, 0.0, 0.1045], ["Ga", 0.6667, 0.3333, 0.1045], ["Ga", 0.8333, 0.6667, 0.1045], ["Ga", 0.8333, 0.1667, 0.1045], ["N", 0.1667, 0.6667, 0.1174], ["N", 0.3333, 1.0, 0.1174], ["N", 0.1667, 0.1667, 0.1174], ["N", 0.3333, 0.5, 0.1174], ["N", 0.5, 0.8333, 0.1174], ["N", 0.5, 0.3333, 0.1174], ["N", 0.6667, 0.6667, 0.1174], ["N", 0.8333, 1.0, 0.1174], ["N", 0.6667, 0.1667, 0.1174], ["N", 0.8333, 0.5, 0.1174], ["N", 0.0, 0.8333, 0.1174], ["N", 1.0, 0.3333, 0.1174], ["Ga", 0.1667, 0.6667, 0.1567], ["Ga", 0.3333, 1.0, 0.1567], ["Ga", 0.1667, 0.1667, 0.1567], ["Ga", 0.3333, 0.5, 0.1567], ["Ga", 0.5, 0.8333, 0.1567], ["Ga", 0.5, 0.3333, 0.1567], ["Ga", 0.6667, 0.6667, 0.1567], ["Ga", 0.8333, 1.0, 0.1567], ["Ga", 0.6667, 0.1667, 0.1567], ["Ga", 0.8333, 0.5, 0.1567], ["Ga", 0.0, 0.8333, 0.1567], ["Ga", 1.0, 0.3333, 0.1567], ["N", 0.0, 0.5, 0.1696], ["N", 0.1667, 0.8333, 0.1696], ["N", 0.0, 0.0, 0.1696], ["N", 0.1667, 0.3333, 0.1696], ["N", 0.3333, 0.6667, 0.1696], ["N", 0.3333, 0.1667, 0.1696], ["N", 0.5, 0.5, 0.1696], ["N", 0.6667, 0.8333, 0.1696], ["N", 0.5, 0.0, 0.1696], ["N", 0.6667, 0.3333, 0.1696], ["N", 0.8333, 0.6667, 0.1696], ["N", 0.8333, 0.1667, 0.1696], ["Ga", 0.0, 0.5, 0.209], ["Ga", 0.1667, 0.8333, 0.209], ["Ga", 0.0, 0.0, 0.209], ["Ga", 0.1667, 0.3333, 0.209], ["Ga", 0.3333, 0.6667, 0.209], ["Ga", 0.3333, 0.1667, 0.209], ["Ga", 0.5, 0.5, 0.209], ["Ga", 0.6667, 0.8333, 0.209], ["Ga", 0.5, 0.0, 0.209], ["Ga", 0.6667, 0.3333, 0.209], ["Ga", 0.8333, 0.6667, 0.209], ["Ga", 0.8333, 0.1667, 0.209], ["N", 0.1667, 0.6667, 0.2219], ["N", 0.3333, 1.0, 0.2219], ["N", 0.1667, 0.1667, 0.2219], ["N", 0.3333, 0.5, 0.2219], ["N", 0.5, 0.8333, 0.2219], ["N", 0.5, 0.3333, 0.2219], ["N", 0.6667, 0.6667, 0.2219], ["N", 0.8333, 1.0, 0.2219], ["N", 0.6667, 0.1667, 0.2219], ["N", 0.8333, 0.5, 0.2219], ["N", 0.0, 0.8333, 0.2219], ["N", 1.0, 0.3333, 0.2219], ["H", 0.3333, 1.0, 0.2424], ["H", 0.1667, 0.1667, 0.2424], ["H", 0.3333, 0.5, 0.2424], ["H", 0.5, 0.8333, 0.2424], ["H", 0.6667, 0.6667, 0.2424], ["H", 0.6667, 0.1667, 0.2424], ["H", 0.8333, 0.5, 0.2424], ["H", 0.0, 0.8333, 0.2424], ["H", 1.0, 0.3333, 0.2424], ["O", 0.0038, 0.4198, 0.6391], ["O", 0.6719, 0.7287, 0.9073], ["O", 0.1996, 0.7242, 0.6527], ["O", 0.3636, 0.3135, 0.8863], ["Si", 0.9633, 0.3399, 0.9411], ["O", 0.8361, 0.2058, 0.6041], ["O", 0.5005, 0.1665, 0.9191], ["O", 0.1466, 0.449, 0.7811], ["O", 0.9105, 0.2132, 0.7831], ["O", 0.1658, 0.2478, 0.7559], ["O", 0.8618, 0.2617, 0.9158], ["Sn", 0.952, 0.1779, 0.7472], ["Si", 0.5057, 0.9337, 0.7177], ["O", 0.0601, 0.7914, 0.9676], ["Si", 0.6964, 0.4645, 0.6699], ["O", 0.0281, 0.8068, 0.6355], ["Si", 0.0059, 0.2361, 0.8483], ["Sn", 0.4664, 0.2925, 0.62], ["O", 0.4141, 0.0945, 0.637], ["Si", 0.1093, 0.1953, 0.9508], ["O", 0.3364, 0.0551, 0.6917], ["Si", 0.8989, 0.8212, 0.6208], ["O", 0.8626, 0.1685, 0.8655], ["O", 0.0131, 0.356, 0.8283], ["Si", 0.217, 0.8431, 0.9039], ["O", 0.7629, 0.3087, 0.7469], ["O", 0.2881, 0.1766, 0.827], ["O", 0.5174, 0.8529, 0.6446], ["O", 0.1435, 0.2, 0.9198], ["O", 0.0064, 0.5621, 0.6917], ["O", 0.6733, 0.5685, 0.6889], ["O", 0.919, 0.8395, 0.9288], ["O", 0.0014, 0.9679, 0.6037], ["O", 0.8915, 0.8498, 0.8761], ["O", 0.1931, 0.7037, 0.9185], ["O", 0.3545, 0.1547, 0.9632], ["O", 0.6641, 0.8455, 0.6009], ["Si", 0.0618, 0.8976, 0.9454], ["Sn", 0.5523, 0.6725, 0.939], ["O", 0.3832, 0.6222, 0.9186], ["O", 0.1951, 0.0369, 0.7369], ["Sn", 0.3433, 0.441, 0.7028], ["O", 0.6818, 0.4796, 0.767], ["O", 0.113, 0.0417, 0.7878], ["Si", 0.8271, 0.8577, 0.9049], ["O", 0.3769, 0.2035, 0.771], ["O", 0.8422, 0.0117, 0.9076], ["O", 0.7475, 0.855, 0.6972], ["Si", 0.5088, 0.0846, 0.8931], ["Sn", 0.504, 0.367, 0.792], ["O", 0.3842, 0.719, 0.6006], ["O", 0.6564, 0.8362, 0.9622], ["O", 0.5357, 0.524, 0.9623], ["O", 0.9639, 0.2868, 0.7159], ["O", 0.9261, 0.4166, 0.9645], ["Si", 0.1253, 0.0664, 0.8201], ["Si", 0.0508, 0.9051, 0.867], ["Si", 0.1018, 0.1626, 0.665], ["Si", 0.1963, 0.2208, 0.8891], ["Si", 0.7296, 0.8681, 0.7294], ["Si", 0.6744, 0.1654, 0.6149], ["O", 0.632, 0.2759, 0.6005], ["O", 0.148, 0.0647, 0.8781], ["O", 0.1496, 0.8075, 0.7162], ["Si", 0.9985, 0.6932, 0.7058], ["O", 0.6295, 0.2803, 0.7962], ["O", 0.226, 0.3196, 0.968], ["O", 0.1048, 0.806, 0.8798], ["Si", 0.528, 0.8439, 0.6125], ["O", 0.996, 0.1881, 0.646], ["O", 0.9662, 0.2051, 0.9568], ["O", 0.5975, 0.0617, 0.6974], ["O", 0.3947, 0.4602, 0.7809], ["Si", 0.2599, 0.4277, 0.7639], ["Si", 0.8717, 0.8665, 0.6781], ["Si", 0.7506, 0.3744, 0.7753], ["O", 0.9334, 0.7686, 0.6886], ["O", 0.41, 0.7881, 0.702], ["Si", 0.803, 0.1255, 0.896], ["O", 0.2852, 0.6483, 0.9643], ["Sn", 0.0148, 0.6041, 0.6354], ["O", 0.8163, 0.5309, 0.648], ["O", 0.1291, 0.2943, 0.8709], ["O", 0.6799, 0.1762, 0.6464], ["O", 0.7036, 0.3465, 0.6903], ["Sn", 0.6699, 0.5515, 0.7293], ["O", 0.6201, 0.921, 0.7362], ["O", 0.1169, 0.447, 0.9296], ["O", 0.4981, 0.0214, 0.9623], ["O", 0.0647, 0.0336, 0.9628], ["O", 0.8759, 0.5914, 0.7285], ["O", 0.9062, 0.4476, 0.7894], ["O", 0.2756, 0.4973, 0.7348], ["O", 0.9933, 0.5828, 0.5966], ["Sn", 0.2075, 0.9914, 0.6237], ["O", 0.0028, 0.0213, 0.6815], ["Sn", 0.4394, 0.2782, 0.8537], ["O", 0.1861, 0.2753, 0.6882], ["Si", 0.2175, 0.1276, 0.7633], ["O", 0.069, 0.9161, 0.8348], ["O", 0.5253, 0.1735, 0.866], ["Si", 0.496, 0.1611, 0.9517], ["O", 0.2094, 0.1435, 0.6458], ["O", 0.3072, 0.161, 0.5972], ["O", 0.3704, 0.9321, 0.8916], ["O", 0.6331, 0.2998, 0.9628], ["O", 0.1129, 0.3231, 0.6009], ["Si", 0.995, 0.3698, 0.7962], ["Si", 0.2732, 0.9704, 0.7195], ["O", 0.191, 0.9406, 0.9254], ["Sn", 0.3587, 0.7149, 0.6658], ["O", 0.6368, 0.0546, 0.8946], ["Si", 0.9969, 0.292, 0.6232], ["O", 0.8184, 0.8351, 0.6471], ["O", 0.8805, 0.9824, 0.7422], ["O", 0.5622, 0.0094, 0.6009], ["O", 0.2339, 0.8709, 0.599], ["O", 0.3772, 0.5505, 0.6703], ["O", 0.5412, 0.3451, 0.6576], ["O", 0.5012, 0.4635, 0.6028], ["O", 0.4709, 0.4051, 0.7241], ["O", 0.0236, 0.1256, 0.8296], ["Si", 0.2458, 0.6068, 0.9331], ["O", 0.4001, 0.9658, 0.7355], ["Sn", 0.5231, 0.1443, 0.6723], ["Sn", 0.8694, 0.3961, 0.7136], ["O", 0.5396, 0.4331, 0.8296], ["O", 0.8095, 0.6948, 0.6011], ["O", 0.6784, 0.719, 0.7432]]}, "definitions": "The barrier for holes is the channel's valence edge less the insulator's, and that for electrons is the insulator's conduction edge less the channel's. By our own rule, the glass's valence edge passes over one filled level for every 20 anions, which in oxides usually puts it 0.2 to 0.7 eV under the highest, and with nitrogen can put it further. Its conduction edge passes over up to as many empty levels that are spread over fewer than ten atoms.", "run_times": ["r²SCAN and HSE06 on the channel's crystal (4 atoms): 11 s on 16 vCPUs (Intel Xeon).", "melt, quench and vibrations of the glass with PET-MAD, 6 runs (111 atoms): 986 to 2,793 s each on 4 vCPUs (AMD EPYC, Intel Xeon).", "r²SCAN relaxation of the glass in the DFT code, 6 runs (111 atoms): 178 to 680 s each on 16 vCPUs (AMD EPYC, Intel Xeon).", "levels of the glass in the DFT code, once with HSE06 and twice with dielectric-dependent PBE0, 6 runs (111 atoms): 250 to 629 s each on 16 vCPUs (AMD EPYC, Intel Xeon).", "melt and quench of the insulator on the channel with PET-MAD, 10 runs (297 atoms): 581 to 1,803 s each on 16 vCPUs (AMD EPYC, Intel Xeon).", "r²SCAN relaxation of the stack in the DFT code, 10 runs (387 atoms): 450 to 1,264 s each on 16 vCPUs (AMD EPYC, Intel Xeon)."]}